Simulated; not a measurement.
{"formula": "Cu5In", "space_group": "Cmmm", "property": "relaxed structure and formation energy", "method": {"name": "r²SCAN", "program": "dft", "known_error": "On alloys and other crystals with few anions or none in our tests, it missed measured formation enthalpies by 0.05 eV per atom and volumes by 1.5% on average. Its competing phases and elements may have used any of our builds. Put on one zero, their energies agreed within 0.13 meV per atom in nine of ten, but about one magnetic run in fifty ended in another state."}, "notes": ["A learned potential took the relaxation's first steps, and DFT finished it. No distortion of lower symmetry was looked for, except any that an order of spins or orbitals brings, so the crystal may be unstable against one.", "The hull is built from a list of measured and predicted phases of these elements, in the same method. Most of those were relaxed by a learned potential and then loosely by DFT, which in a few left the potential's cell as it was.", "In our tests the cohesive energies of 22 transition metals missed by 0.4 eV per atom on average, and a compound carries its elements' errors in proportion.", "The states at the Fermi level are averaged over about 0.1 eV.", "A label such as Cu1 counts that element's sites, in the structure's order.", "The formation energy is relative to fcc Cu and tetragonal In."], "caution": "Some of these results are doubtful; see the notes after them.", "values": {"formation_energy_eV_per_atom": 0.02, "energy_above_hull_meV_per_atom": 41, "cohesive_energy_eV_per_atom": 3.62, "band_gap_eV": 0.0, "states_at_fermi_level_per_eV_per_atom": 0.3, "unenhanced_sommerfeld_coefficient_mJ_per_K2_per_mol_of_atoms": 0.72, "density_g_per_cm3": 9.18, "volume_Å3_per_atom": 13.04, "magnetic_order": "none", "dimensions_of_bonding": 3, "is_polar": false, "nearest_neighbours_Å": {"Cu–Cu": 2.5, "Cu–In": 2.68}, "neighbours": {"Cu1": "8 Cu (4 at 2.67 and 4 at 2.69 Å) and 4 In at 2.68 Å [cuboctahedron]", "Cu2": "10 Cu (4 at 2.50, 4 at 2.68 and 2 at 2.69 Å) and 2 In at 2.68 Å [cuboctahedron]", "Cu3": "10 Cu at 2.50 to 2.68 Å and 2 In at 2.68 Å [cuboctahedron]", "In": "12 Cu at 2.68 Å [cuboctahedron]"}, "shortest_distances_of_other_pairs_Å": {"In–In": 3.78}, "lowest_mixture_of_other_formulas": [{"formula": "Cu7In3", "space_group": "P-1", "share_of_atoms": 0.556, "formation_energy_eV_per_atom": -0.038, "structure_is_from": "the Materials Project"}, {"formula": "Cu", "share_of_atoms": 0.444}], "energy_above_that_mixture_meV_per_atom": 41}, "structure": {"cell": {"a": 3.812, "b": 10.857, "c": 3.78}, "sites": [["Cu", "2a", 0, 0, 0], ["Cu", "4i", 0, 0.3248, 0], ["Cu", "4j", 0, 0.1737, 0.5], ["In", "2c", 0.5, 0, 0.5]], "relaxed_in": "r²SCAN", "before_relaxation": {"source": "a calculated one from the Alexandria database", "space_group": "Cmmm", "cell": {"a": 3.894, "b": 10.778, "c": 3.879}, "sites": [["Cu", "2a", 0, 0, 0], ["Cu", "4i", 0, 0.3251, 0], ["Cu", "4j", 0, 0.1742, 0.5], ["In", "2c", 0.5, 0, 0.5]]}}, "notes_on_the_results": {"notes": ["Another structure of this formula, one from Alexandria in space group P-62m, lies 7 meV per atom below the crystal. That structure has a formation energy of 0.014 eV per atom and 13.0 Å³ per atom, and is listed with 6 atoms in its primitive cell. On its own mesh of k-points, that structure's gap is zero in r²SCAN.", "No lower state came from starting with parallel spins."]}, "run_times": {"relaxation_and_ground_state": ["The learned potential PET-MAD, first guess at the structure, which DFT may not use (6 atoms): 8 s on 4 vCPUs (Intel Xeon).", "r²SCAN single point, 5 runs (6 atoms): from 13 s (400 k-points, light settings) to 28 s (1,200 k-points) on 4 vCPUs (Intel Xeon), summing to 1.7 min.", "r²SCAN relaxation (6 atoms, 480 k-points, 5 steps): 17 s on 4 vCPUs (AMD EPYC).", "r²SCAN relaxation (6 atoms, 1,200 k-points, 6 steps): 20 s on 16 vCPUs (Intel Xeon).", "r²SCAN single point with band energies (6 atoms, 560 k-points, bands at 436 k-points): 19 s on 16 vCPUs (Intel Xeon).", "Together these used 19 vCPU-minutes."]}}